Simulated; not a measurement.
{"formula": "Ba2AuS", "space_group": "Pmmn", "property": "plasma frequency and Fermi velocity", "method": {"name": "r²SCAN+rVV10", "program": "The DFT code and BoltzTraP2 26.3.1", "known_error": "In our tests on 28 metals, its plasma frequencies missed the measured ones by 13% in the median and were mostly too high, most of all in the magnets Fe and FeSn, at 1.7 and 2.6 times the measured."}, "notes": ["BoltzTraP2 interpolated the bands from 132 irreducible k-points. The sums over the Fermi surface are at 300 K, without spin–orbit coupling. The plasma frequency is Drude's, unscreened. All electrons are taken to have one mean free path λ, which isn't calculated. Correlations that make electrons heavier are left out."], "values": {"plasma_frequency_eV": 2.52, "rms_fermi_velocity_1e5_m_per_s": 4.04, "resistivity_times_mean_free_path_1e-16_ohm_m2": 32.4, "lowest_plasma_frequency_eV": 1.51, "highest_plasma_frequency_eV": 3.55, "resistivity_times_mean_free_path_along_best_axis_1e-16_ohm_m2": 17.0, "resistivity_times_mean_free_path_along_worst_axis_1e-16_ohm_m2": 80.3}, "structure": {"origin_choice": 2, "cell": {"a": 4.505, "b": 6.496, "c": 9.368}, "sites": [["Ba", "2a", 0.25, 0.25, 0.1217], ["Ba", "2a", 0.25, 0.25, 0.6448], ["Au", "2b", 0.25, 0.75, 0.6168], ["S", "2b", 0.25, 0.75, 0.1126]], "relaxed_in": "r²SCAN+rVV10", "starting_structure": "a calculated one from the Open Quantum Materials Database"}, "ground_state": {"method": "r²SCAN+rVV10", "program": "dft", "energy_above_hull_meV_per_atom": 101, "magnetic_order": "none"}, "notes_on_the_results": {"notes": ["The plasma frequency is 3.55 eV along b, 2.02 along a and 1.51 along c, with a root mean square of 2.52. On their own k-mesh, these sums have 0.51 states per eV and atom at the Fermi level.", "The resistivity times λ is 17.0 × 10⁻¹⁶ Ω m² along b, 47.4 along a and 80.3 along c, with a harmonic mean of 32.4."]}, "run_times": {"this_property": ["r²SCAN+rVV10 single point with band energies, 3 runs (8 atoms, 168 k-points): from 8 s (bands at 132 k-points) to 18 s (bands at 320 k-points) on 16 vCPUs (AMD EPYC), summing to 35 s.", "BoltzTraP2, band interpolation and Boltzmann transport, 2 runs (8 atoms, 4 bands): 2 s (60 irreducible k-points) and 3 s (132 irreducible k-points) on 4 vCPUs (AMD EPYC).", "Together these used 9.7 vCPU-minutes."]}}